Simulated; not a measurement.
{"formula": "KAg2SbS4", "space_group": "I-42m", "property": "relaxed structure and ground state", "method": {"name": "MS2", "program": "VASP 6.6.1", "in_general": "The crystal is relaxed with density functional theory in VASP, a plane-wave PAW code, using MS2, a meta-GGA functional, with spin. DFT starts from a learned potential's guess (PET-MAD or PET-OMat) where that lies near the starting structure, and from the starting structure too where the guess goes far. A few collinear magnetic orders are tried wherever a moment survives, and the relaxation keeps the starting symmetry unless such an order lowers it. All this is at 0 K, for perfectly ordered crystals, without zero-point energy, spin–orbit coupling, a Hubbard U or long-range dispersion forces. VASP gives the energies, forces and stresses, and our own optimiser moves the atoms and the cell, with the stress corrected for the finite cutoff. In our tests, runs on one structure settled in states up to 0.17 eV per atom apart, and volumes were up to 8% too small."}, "values": {"volume_Å3_per_atom": 25.43, "density_g_per_cm3": 4.12, "formation_energy_eV_per_atom": -0.383, "band_gap_eV": 0.62, "least_direct_gap_eV": 1.53, "magnetic_order": "none"}, "structure": {"cell": {"a": 6.837, "c": 8.703}, "sites": [["K", "2a", 0, 0, 0], ["Ag", "4d", 0, 0.5, 0.25], ["Sb", "2b", 0, 0, 0.5], ["S", "8i", 0.1994, 0.1994, 0.3434]], "relaxed_in": "MS2", "starting_structure": "a measured one from the Crystallography Open Database", "before_relaxation": {"space_group": "I-42m", "cell": {"a": 6.886, "c": 8.438}, "sites": [["K", "2a", 0, 0, 0], ["Ag", "4d", 0, 0.5, 0.25], ["Sb", "2b", 0, 0, 0.5], ["S", "8i", 0.199, 0.199, 0.342]]}}, "measured": ["Measured at an unlisted temperature: a = 6.886 Å and c = 8.438 Å (Schimek et al., Journal of Solid State Chemistry, 1996; COD 1509659). The relaxed volume is 1.7% larger. In the measured cell, the relaxed fractional coordinates put every atom within 0.02 Å of its measured place."], "notes_on_the_results": {"notes": ["Relaxed KAg₂SbS₄: space group I-42m, 8 atoms in the primitive cell, 25.43 Å³ per atom, 4.12 g/cm³", "Neighbours: K has 8 S (4 at 3.21 and 4 at 3.56 Å) [KS₈ triangular dodecahedron]. Ag has 4 S at 2.60 Å [AgS₄, with angles of 96 and 144°]. Sb has 4 S at 2.36 Å [SbS₄ tetrahedron]. S has 1 Sb at 2.36 Å, 2 Ag at 2.60 Å and 2 K at 3.21 and 3.56 Å.", "Formation energy: −0.383 eV per atom, from bcc K (space group Im-3m), fcc Ag (space group Fm-3m), rhombohedral Sb (space group R-3m) and orthorhombic S₈ (space group Fddd).", "Magnetism: no moments survive from a start with parallel spins.", "Band gap (MS2): 0.62 eV, indirect, from the zone-boundary point k = (0, 0, 1) to Γ. The least direct gap is 1.53 eV, at the zone-boundary point k = (0, 0, 1). Here k is in the reciprocal axes of the conventional cell."]}, "run_times": {"this_calculation": ["VASP, MS2 single point, 3 runs (8 atoms): from 2.3 min (3×3×3 k-mesh, spin-polarised, light settings) to 2.9 min (128 k-points) on 4 vCPUs, summing to 8.0 min.", "The learned potential PET-OMat, finite-difference Hessian to precondition DFT's relaxation (8 atoms): 10 s on 4 vCPUs (AMD EPYC).", "VASP, MS2 relaxation (8 atoms, 75 k-points, 3 steps): 4.0 min on 16 vCPUs (Intel Xeon).", "VASP, MS2 single point with band energies (8 atoms, 5×5×5 k-mesh, bands at 66 k-points): 5.5 min on 16 vCPUs (Intel Xeon).", "Together these used 3.1 vCPU-hours."]}}